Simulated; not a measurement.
{"formula": "Mg2Pt2Ga", "space_group": "C2/c", "property": "plasma frequency and Fermi velocity", "method": {"name": "r²SCAN", "program": "The DFT code and BoltzTraP2 26.3.1", "known_error": "In our tests on 28 metals, its plasma frequencies missed the measured ones by 13% in the median and were mostly too high, most of all in the magnets Fe and FeSn, at 1.7 and 2.6 times the measured."}, "notes": ["BoltzTraP2 interpolated the bands from 6899 irreducible k-points. The sums over the Fermi surface are at 300 K, without spin–orbit coupling. The plasma frequency is Drude's, unscreened. All electrons are taken to have one mean free path λ, which isn't calculated. Correlations that make electrons heavier are left out."], "caution": "The crystal's structure or ground state is in some doubt; see the notes after the results.", "values": {"plasma_frequency_eV": 3.97, "rms_fermi_velocity_1e5_m_per_s": 6.94, "resistivity_times_mean_free_path_1e-16_ohm_m2": 24.3, "lowest_plasma_frequency_eV": 3.06, "highest_plasma_frequency_eV": 5.35, "resistivity_times_mean_free_path_along_best_axis_1e-16_ohm_m2": 14.9, "resistivity_times_mean_free_path_along_worst_axis_1e-16_ohm_m2": 36.0}, "structure": {"cell": {"a": 9.65, "b": 5.107, "c": 7.358, "beta": 105}, "sites": [["Mg", "8f", 0.1559, 0.1434, 0.1547], ["Pt", "8f", 0.129, 0.3587, 0.5043], ["Ga", "4e", 0, 0.6652, 0.25]], "relaxed_in": "r²SCAN", "starting_structure": "a guess, made by putting other elements into another crystal's structure, and relaxing or resizing it with learned potentials"}, "ground_state": {"method": "r²SCAN", "program": "dft", "energy_above_hull_meV_per_atom": 30, "magnetic_order": "none"}, "notes_on_the_results": {"notes": ["The plasma frequency is 5.35 eV along c, 3.08 along b and 3.06 normal to the bc plane, with a root mean square of 3.97. On their own k-mesh, these sums have 0.22 states per eV and atom at the Fermi level.", "The resistivity times λ is 14.9 × 10⁻¹⁶ Ω m² along c, 34.8 along b and 36.0 normal to the bc plane, with a harmonic mean of 24.3.", "The remaining notes are on the crystal's structure and ground state.", "The crystal lies 30 meV per atom above another structure of this formula, one from Alexandria in space group Immm."]}, "run_times": {"this_property": ["r²SCAN single point with band energies, 14 runs (10 atoms, 240 k-points): from 11 s (bands at 349 k-points) to 35 s (bands at 1,310 k-points) on 16 vCPUs, summing to 4.6 min.", "BoltzTraP2, band interpolation and Boltzmann transport, 4 runs (10 atoms, 6 bands): from 6 s (128 irreducible k-points) to 31 s (2,620 irreducible k-points) on 4 vCPUs (Intel Xeon), summing to 50 s.", "BoltzTraP2, band interpolation and Boltzmann transport (10 atoms, 6 bands, 6,899 irreducible k-points): 2.2 min on 32 vCPUs (Intel Xeon).", "Together these used 2.5 vCPU-hours."]}}